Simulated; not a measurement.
{"material": "amorphous Ge₃₂Si₁₈Te₅₀", "family": "selector and phase-change alloys", "design": {"base": "Te", "second": "Si", "second_percent": 18, "third": "Ge", "third_percent": 32, "fourth": null, "fourth_percent": 0}, "nominal_atomic_percent": {"Ge": 32.0, "Si": 18.0, "Te": 50.0}, "method": "One cell of this glass, which learned potentials quenched from the melt and DFT then relaxed. One cell's values scatter about the glass's. The melts were cooled under a load, which was chosen to bring six trial glasses near their measured densities. So fast a quench leaves more disorder than a real glass has, and the composition may really crystallise or unmix. VASP then calculated the cells in r²SCAN+rVV10 at one k-point, without spin. A cell counts as relaxed if no force is over 0.15 eV/Å. A learned potential proposes how the ions follow a strain or a field, and directions in which it slides are pinned. That can leave one cell's modulus a fifth too high. The moduli are Voigt's averages, an upper bound. Neighbours are counted within 0.4 Å of the sum of their covalent radii but not across four-membered rings, and their means are over the atoms. The mean bond length averages each kind of bond's median. The formation energy is from the elements' crystals and molecules, whose runs had their own cutoff and k-meshes, with no correction. The electrons' responses are plain r²SCAN's. The spectrum is of independent electrons on a finer mesh, with the empty bands raised by HSE06's shift. Tauc's line is fitted where α is 100,000 to 400,000 per cm. The index is at 1550 nm, from that spectrum alone. The index leaves out the defects' absorption, below the Tauc gap or under 0.25 eV in r²SCAN. A nearly gapless cell's index can be a fifth from the others'.", "check_against_measurements": {"summary": "Against measurements on chalcogenide films and glasses, this method's mean error, and its root-mean-square error in a change, were: density 3% low and 4% (32 cases, and 1 with no value); Young's modulus 14% low and 20% (32 cases); index 7% high and 11% (18 cases); dielectric constant κ 4% high and 24% (8 cases, and 2 with no value); Tauc gap 22% low and 29% (27 cases). Over amorphous materials of all sorts, they were 1% high and 2% for 50 bond lengths, and 1% high and 13% for 53 coordination numbers. Between like materials the Tauc gap did no better than predicting no change. There were too few cases to judge dielectric constant κ. No formation energy or thermal conductivity was compared.", "properties": {"density": {"bar": "met", "least_change_taken_as_resolved": "10%"}, "Young's modulus": {"bar": "missed, with an error in a change of 20%, against a bar of 13% and 44% for predicting no change", "least_change_taken_as_resolved": "22%"}, "refractive index": {"bar": "missed, with an error in a change of 11%, against a bar of 3.5% and 22% for predicting no change", "least_change_taken_as_resolved": "13%"}, "mean bond length": {"bar": "missed, with an error in a change of 2.7% among films, against a bar of 2% and 22% for predicting no change", "least_change_taken_as_resolved": "4%"}, "mean coordination number": {"bar": "missed, with an error in a change of 13% (15% among films), against a bar of 10% and 69% for predicting no change", "least_change_taken_as_resolved": "17%"}}, "failed": {"Tauc gap, between like materials": "an error in a change of 29%, against a bar of 9% and 24% for predicting no change"}}, "atoms_in_the_cell": {"Ge": 32, "Si": 18, "Te": 50}, "density_g_per_cm3": 4.96, "youngs_modulus_gpa": 31.379, "mean_coordination": 3.0, "mean_bond_length_angstrom": 2.582, "formation_energy_ev_per_atom": 0.059, "bulk_modulus_gpa": 23.066, "shear_modulus_gpa": 12.322, "failures": [], "structure_from_the_learned_potential": {"cubic_cell_side_angstrom": 14.558, "positions_angstrom": {"Ge": [[1.014, 1.03, 11.803], [13.455, 13.337, 13.278], [5.252, 8.552, 5.398], [7.437, 3.176, 0.186], [12.419, 10.742, 5.252], [10.592, 11.947, 0.916], [3.221, 14.307, 1.882], [5.768, 1.389, 0.679], [12.486, 1.485, 8.647], [12.236, 8.539, 14.362], [8.973, 6.451, 1.471], [5.788, 5.992, 9.396], [2.249, 0.777, 4.215], [5.051, 5.954, 4.96], [1.676, 14.174, 8.514], [0.43, 11.835, 0.126], [14.411, 3.556, 6.955], [11.897, 2.421, 13.133], [0.143, 5.125, 3.285], [9.905, 11.05, 4.408], [10.917, 2.959, 7.283], [7.888, 2.621, 4.327], [0.956, 3.324, 10.764], [0.118, 1.742, 5.222], [14.475, 12.169, 4.885], [6.185, 0.864, 3.185], [6.918, 0.592, 11.674], [6.181, 4.845, 11.594], [7.144, 8.112, 8.862], [7.148, 2.83, 6.857], [10.771, 4.706, 1.736], [4.014, 3.39, 1.771]], "Si": [[6.954, 5.498, 0.604], [7.663, 9.242, 10.978], [8.901, 14.347, 7.358], [4.706, 8.194, 13.055], [8.63, 7.696, 12.486], [14.084, 9.362, 7.9], [1.332, 9.62, 14.123], [8.569, 7.503, 3.545], [2.018, 11.448, 5.876], [14.552, 7.717, 0.006], [9.782, 8.154, 14.506], [6.578, 6.637, 13.154], [11.659, 8.313, 10.487], [2.742, 7.581, 11.866], [10.423, 9.63, 8.975], [4.939, 1.398, 12.924], [3.144, 0.002, 12.295], [12.37, 4.34, 3.569]], "Te": [[9.294, 8.092, 7.335], [0.557, 7.551, 2.44], [3.209, 6.641, 9.582], [5.037, 4.339, 7.509], [1.907, 2.377, 8.404], [12.42, 4.834, 14.299], [3.067, 12.731, 14.024], [12.257, 11.19, 8.082], [3.931, 13.61, 10.131], [10.253, 6.301, 11.116], [7.731, 5.796, 5.177], [11.589, 5.09, 5.851], [13.686, 7.325, 9.342], [1.056, 6.025, 13.03], [5.522, 10.236, 11.795], [3.626, 9.153, 0.607], [8.605, 10.311, 0.499], [9.61, 2.357, 1.418], [6.538, 0.49, 7.827], [1.648, 9.849, 11.647], [5.428, 9.699, 7.742], [10.963, 7.938, 3.799], [3.262, 13.674, 6.264], [12.759, 3.36, 10.613], [9.973, 1.182, 5.484], [8.166, 3.147, 12.174], [1.692, 10.647, 8.267], [12.166, 10.038, 12.248], [7.34, 14.015, 14.078], [8.993, 11.241, 10.296], [0.704, 13.132, 2.475], [7.003, 9.488, 3.597], [10.834, 13.559, 13.468], [4.319, 2.514, 4.356], [1.361, 3.367, 1.762], [14.227, 13.546, 10.759], [13.716, 14.173, 6.421], [8.834, 3.934, 8.525], [4.86, 5.947, 1.974], [13.902, 8.572, 5.552], [1.38, 5.33, 5.569], [3.976, 3.677, 12.339], [12.843, 1.886, 3.273], [10.348, 0.027, 9.43], [8.591, 11.987, 6.548], [14.269, 1.17, 14.106], [10.188, 13.329, 3.027], [12.694, 10.494, 1.543], [5.174, 13.002, 3.178], [3.152, 9.844, 4.323]]}}, "structure_relaxed_by_dft": {"cubic_cell_side_angstrom": 14.555, "positions_angstrom": {"Ge": [[0.954, 1.181, 11.83], [13.451, 13.319, 13.331], [5.348, 8.573, 5.581], [7.487, 3.265, 0.217], [12.011, 10.196, 4.72], [10.36, 12.016, 0.943], [3.312, 14.318, 1.718], [5.86, 1.439, 0.666], [12.605, 1.069, 8.938], [12.19, 8.714, 14.365], [9.095, 6.555, 1.567], [5.73, 5.975, 9.457], [2.407, 0.631, 4.137], [5.146, 5.945, 5.109], [1.53, 14.052, 8.435], [0.708, 11.986, 14.547], [0.089, 3.423, 6.417], [11.812, 2.393, 13.367], [0.263, 5.146, 3.098], [9.447, 11.152, 4.23], [11.016, 2.674, 7.536], [7.93, 2.655, 4.374], [0.69, 3.503, 10.788], [0.149, 1.422, 4.979], [14.446, 11.79, 4.63], [6.3, 0.786, 3.185], [6.783, 0.747, 11.517], [6.13, 4.928, 11.687], [7.052, 8.094, 9.028], [7.238, 2.862, 6.925], [10.839, 4.768, 1.845], [4.144, 3.356, 1.821]], "Si": [[7.053, 5.6, 0.722], [7.628, 9.242, 11.075], [8.948, 14.314, 7.23], [4.694, 8.208, 13.064], [8.616, 7.698, 12.533], [13.998, 9.495, 7.876], [1.349, 9.69, 14.086], [8.705, 7.51, 3.691], [2.034, 11.464, 5.793], [14.496, 7.86, 14.535], [9.782, 8.21, 14.5], [6.581, 6.702, 13.254], [11.628, 8.379, 10.549], [2.747, 7.569, 11.841], [10.348, 9.617, 9.03], [4.917, 1.54, 12.951], [3.103, 0.194, 12.272], [12.546, 4.271, 3.577]], "Te": [[9.157, 8.012, 7.485], [0.452, 7.654, 2.42], [3.147, 6.649, 9.539], [5.036, 4.147, 7.714], [1.57, 2.479, 8.397], [12.446, 4.872, 14.361], [3.19, 12.743, 13.841], [12.033, 11.116, 7.876], [3.901, 14.033, 10.02], [10.278, 6.317, 11.196], [7.818, 5.667, 5.183], [12.234, 4.762, 6.139], [13.631, 7.438, 9.326], [0.985, 6.112, 13.029], [5.476, 10.264, 11.827], [3.609, 9.142, 0.625], [8.48, 10.343, 0.277], [9.642, 2.452, 1.484], [6.579, 0.429, 7.617], [1.696, 9.849, 11.604], [5.401, 9.75, 7.904], [11.076, 7.69, 4.497], [3.283, 13.683, 6.272], [12.516, 3.185, 10.728], [10.098, 1.21, 5.459], [8.13, 3.235, 12.172], [1.613, 10.844, 8.241], [12.165, 10.198, 12.222], [7.268, 13.98, 13.83], [8.893, 11.252, 10.326], [0.908, 13.098, 2.398], [7.093, 9.454, 3.646], [10.785, 13.635, 13.511], [4.395, 2.457, 4.394], [1.52, 3.468, 1.537], [14.194, 13.642, 10.787], [13.709, 13.925, 6.252], [8.966, 3.919, 8.588], [4.961, 5.923, 2.141], [14.253, 8.635, 5.579], [1.666, 5.188, 5.325], [3.896, 3.785, 12.382], [12.884, 1.82, 3.112], [10.197, 14.508, 9.446], [8.647, 11.887, 6.623], [14.25, 1.167, 14.156], [9.349, 13.4, 2.863], [12.472, 10.601, 1.692], [5.16, 12.954, 3.07], [3.37, 9.873, 4.363]]}}, "run_times": ["melt and quench on a learned NEP in LAMMPS, and an anneal on PET-MAD-S 1.6, 6 runs (100 atoms): 1,030 to 1,417 s each on 4 vCPUs (AMD EPYC).", "r²SCAN+rVV10 relaxation in VASP, 6 runs (100 atoms): 478 to 1,550 s each on 16 vCPUs (AMD EPYC, Intel Xeon).", "r²SCAN response to a field in VASP, 4 runs (100 atoms): 1,696 to 3,803 s each on 16 vCPUs (AMD EPYC).", "r²SCAN+rVV10 force constants in VASP, 3 runs (100 atoms): 576 to 745 s each on 16 vCPUs (AMD EPYC).", "r²SCAN+rVV10 elastic constants in VASP, 6 runs (100 atoms): 666 to 1,957 s each on 16 vCPUs (AMD EPYC, Intel Xeon).", "HSE06 levels in VASP, 4 runs (100 atoms): 152 to 185 s each on 16 vCPUs (AMD EPYC).", "r²SCAN optical spectrum in VASP, 4 runs (100 atoms): 386 to 479 s each on 16 vCPUs (AMD EPYC).", "r²SCAN+rVV10 force constants in VASP, with no result: 339 s on 16 vCPUs (AMD EPYC)."]}